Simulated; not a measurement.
{"title": "A matched pair for the selective deposition of SiO₂: SiH₃(NiPr₂), with no inhibitor, on Cu(111) and on SiOCH", "precursor": "SiH₃(NiPr₂) [(diisopropylamino)silane]", "series": ["Selective deposition: each precursor, with no inhibitor, on two surfaces. The first is bare Cu(111), and the second is methylated amorphous SiO₂ (a model of SiOCH), with 2.8 Si–CH₃ and 1.4 OH per nm²"], "method": "Plane-wave PAW DFT, on periodic slabs. Learned potentials quenched any glass and proposed the poses and paths, and r²SCAN+rVV10 refined the lowest, so it gives the structures, bond lengths and charges. The other functionals' energies are single points on those structures, with hybrids only where the slab has a gap. A lower pose or path may exist, and only a few sorts of first reaction were searched.", "known_errors": "Such calculations failed our test of whether they predict a measured selectivity. A kinetic rule, which we fixed beforehand, turned their energies into a call of growth on one surface, on the other, or with no selectivity. It was right for 22 of 50 published cases (44%), where always saying “no selectivity” is right for 25. Of the 25 selective cases it got 6 and had 3 backwards, and it called 9 of the other 25 selective. Where all the functionals agreed it was right for 19 of 38. On 24 further cases it got 11, as does that same guess. This tests the slabs, the energies and that rule together, and says nothing of any one energy's accuracy. The simpler comparisons of rates that are given here weren't tested themselves, and neither they nor the methods' agreement should be read as a forecast of whether or where a film grows. Each surface is one small, ideal patch, which is taken to stay as it is. A rate is that of the most reactive site that was found, however scarce, so a face with few such sites can seem as reactive as one with many. Steps, grain boundaries, dirt, later reactions, the precursor's decomposition in the gas and the growth of nuclei are left out, so a ratio of first steps' rates isn't a film's selectivity. This method's transition states missed our check against measurements: r²SCAN+rVV10 put 18 of 19, mostly of small molecules on silicon and metals, lower against the gas than experiments do, and was off by 0.38 eV on average (76% of their mean size, or 3.7 decades in a rate at 250 °C), and rev-vdW-DF2 by 0.30 eV (59%). A second check judged r²SCAN+rVV10's mean errors by pass marks that we fixed beforehand. Its measurements are mostly of small molecules, and its desorptions mostly of weakly bound ones, near 200 K. The 55 free-energy barriers to desorption from metals were 22% off, mostly too high, which passes, but is no better than guessing one value for all (rev-vdW-DF2 was 30% off, mostly too low, and misses). Without Au and Ag r²SCAN+rVV10's error is 32%, which would miss. The 31 on bare oxides and graphite were 18% off, which passes (rev-vdW-DF2 was 29% off, and misses). The 20 prefactors of desorption were 1.5 decades off, mostly too high, which only just passes, but is no better than guessing one value for all. The 16 free-energy barriers to a first reaction on metals were 26% off, mostly too low, which misses (rev-vdW-DF2 was 26% off, mostly too low, and misses). The 14 free-energy barriers to a layer's decomposition on metals were 51% off, mostly too high, which misses, and is no better than guessing one value for all (rev-vdW-DF2 was 50% off, and misses). The worst was four times too high, in a perfect layer that left its fragments no free site, and 3 more layers gave no value. The 10 chances that a precursor reacts at a collision were 4.2 decades off, too high in 8, which misses, and is no better than guessing one value for all (rev-vdW-DF2 was 4.0 decades off, too high in 8, and misses). About half of those references are our estimates from the dose that saturates a face, whereas the calculation is for its best site. The 12 chances that H₂ or CH₄ reacts at a collision with a metal were 1.6 decades off, too high in 12, which passes (rev-vdW-DF2 was 1.0 decades off, too high in 10, and passes). The 43 full layers' densities were 27% off, which misses. On metals the outcome was right for 42 of 43 molecules that react on heating, and 18 of 27 that leave whole, which misses. Another 5 of its slowest cases hadn't ended. No rate was checked for a precursor of Mo, Ru or Hf, on a native oxide, or for any precursor on a layer. The SiOCH slab may not be in its lowest form. ", "definitions": "Energies are electronic ones, in eV, with no zero-point term. A binding energy, a top and a reaction energy count from the surface and the molecule apart, and are negative where they lie lower. A reaction's top is its highest saddle, or what stands in for one, and its products may lie higher still. Its barrier is that top above the whole molecule's bound state, as it's given. No barrier was searched between that state and the gas or a path's start, so the desorption barrier is taken as the binding's size. A reaction's values are those of the site where its path was followed, and its product may lie lower at another. A table of the fastest reaction's rates takes each method's own fastest at each temperature. A star marks what is bound to the surface, and ·H a molecule or ligand that has taken up a hydrogen.", "rates": {"about": "Rates are by transition-state theory, from each named method's energies on r²SCAN+rVV10's structures, with a value for each temperature. The spread is the range of the methods' logarithms. rev-vdW-DF2 and optB88-vdW are close kin, so their agreement shows little. Gases are ideal, with their translation, rigid rotation, symmetry number and spin. Calculated vibrations are r²SCAN+rVV10's harmonic ones, of the whole molecule and of the surface's light atoms that it engages. A small imaginary one counts as real, and any under 50 cm⁻¹ is raised to that. Estimated vibrations come from a rule of ours, which turns a gas's rigid motions into soft vibrations and is fitted to calculated ones, so their prefactors are only typical ones. On 919 calculated states, most of them outside that fit, it misses the free energy's thermal part by 12% on average (about 13-fold in a rate at 280 °C), and by far more with bulky ligands, so it's shifted to match a like calculated state where there is one. Every site is taken to cover 0.2 nm², to match the calculated one, to ignore its neighbours and to trap each molecule that strikes it while it's empty. Desorption follows from that by detailed balance. “At once” marks a constant over kT/h, about 10¹³ s⁻¹, where this theory fails and no spread is given. A reaction's rate is how fast an unreacted site is converted for good, if that were its only reaction. A product can fall back until its by-product leaves, or until a further step uses it up, which is assumed to take a second. Only the time that a site spends unreacted is counted, so a rate can exceed that step's. A reaction with no barrier, whose product lies below the bound molecule, is taken straight from the gas, with no wait as that molecule, so its rate is an upper limit. An H atom that splits off an arriving molecule on a metal is assumed not to return. The rate includes the wait for a molecule, so it can't exceed the collisions, and methods that all reach that limit may still differ on the barrier. Tunnelling, other conformers and a weakly bound molecule's free gliding are left out, so the spread isn't the whole error. These are single steps on an ideal face, and not rates of growth.", "celsius": [150, 250, 350], "pressures_Pa": {"precursor": 10}}, "surfaces": {"Cu(111)": {"is": "bare Cu(111)", "work_function_eV": {"r²SCAN+rVV10": 4.93}}, "SiOCH": {"is": "methylated amorphous SiO₂ (a model of SiOCH), with 2.8 Si–CH₃ and 1.4 OH per nm²", "note": "This is one patch of 1.5 nm² of one glass, whose sites differ from each other and from other patches'. It has strained small rings, and hollows about 5 Å deep. Its methyls are all on top, where a real low-k film also has them inside, and often pores.", "slab's_band_edges_from_the_vacuum_eV": {"r²SCAN+rVV10": {"highest_filled": -7.73, "lowest_empty": -1.43}, "HSE06-D3(BJ)": {"highest_filled": -8.57, "lowest_empty": -1.24}}}}, "precursor_on_the_clean_surfaces": {"Cu(111)": {"cell": "0.88 nm², 64 atoms before the gas, 4×4 k-points and 510 eV", "whole_molecule": {"held_by": "2 bonds between its Si and the face's Cu and 2 bonds between its H and the face's Cu", "shortest_distances_Å": {"its Si to the face's Cu": 2.34, "its H to the face's Cu": 1.61}, "its_most_stretched_bond": "Si–H, by 13%", "bader_charge_of_the_bound_molecule_e": -0.08, "binding_energy_eV": {"r²SCAN+rVV10": -1.24, "rev-vdW-DF2": -0.74, "optB88-vdW": -0.71, "spread": "0.53 eV (43%)"}, "vibrations": "calculated", "desorption": {"log10_prefactor_per_second_at_250_C": 18.7, "log10_rate_constant_per_second": {"r²SCAN+rVV10": [4.0, 6.8, 8.7], "rev-vdW-DF2": [10.0, 11.7, 12.8], "optB88-vdW": [10.2, 11.9, 13.0], "spread": [6.2, 5.1, 4.3]}}}, "fastest_reaction_by_r²SCAN+rVV10_at_250_C": {"equation": "SiH₃(NiPr₂) → SiH₂(NiPr₂)* + H*", "doubts": ["Some of these results are doubtful; see the notes after them."], "sort": "scission of its Si–H bond", "bader_charge_of_the_gas's_atoms_at_its_end_e": -0.22, "reaction_energy_eV": {"r²SCAN+rVV10": -1.7, "rev-vdW-DF2": -1.19, "optB88-vdW": -1.14, "spread": "0.56 eV (33%)"}, "vibrations": "calculated", "notes_on_the_results": {"doubts": ["No barrier was found on the path to its product. By r²SCAN+rVV10 at 250 °C its H could return within a second, so its rate holds only if that H is carried off.", "Its reaction energy is that of a lower form of the product, to which no way was calculated."]}}, "log10_rate_of_the_fastest_reaction_per_site_per_second": {"r²SCAN+rVV10": [4.3, 4.3, 4.3], "rev-vdW-DF2": [4.3, 4.3, 4.3], "optB88-vdW": [4.3, 4.3, 4.3], "spread": [0.0, 0.0, 0.0]}, "other_reactions": [{"equation": "SiH₃(NiPr₂) → C₆H₁₆NSi* + H*, by C–H scission", "r²SCAN+rVV10": {"top_eV": -0.15, "reaction_energy_eV": -0.37}}]}, "SiOCH": {"cell": "1.45 nm², 109 atoms before the gas, 1×1 k-points and 540 eV", "whole_molecule": {"held_by": "1 hydrogen bond between its N and the face's H", "shortest_distances_Å": {"its N to the face's H": 1.81}, "bader_charge_of_the_bound_molecule_e": 0.07, "binding_energy_eV": {"r²SCAN+rVV10": -0.77, "rev-vdW-DF2": -0.69, "optB88-vdW": -0.95, "HSE06-D3(BJ)": -0.8, "ωB97M-V": -0.8, "spread": "0.26 eV (34%)"}, "vibrations": "calculated", "desorption": {"log10_prefactor_per_second_at_250_C": 18.7, "log10_rate_constant_per_second": {"r²SCAN+rVV10": [10.8, 12.4, "at once"], "rev-vdW-DF2": [11.7, "at once", "at once"], "optB88-vdW": [8.6, 10.5, 11.8], "HSE06-D3(BJ)": [10.4, 12.0, 13.1], "ωB97M-V": [10.4, 12.0, 13.1], "spread": [3.1, null, null]}}}, "fastest_reaction_by_r²SCAN+rVV10_at_250_C": {"equation": "O–H* + SiH₃(NiPr₂) → O–SiH₃* + HNiPr₂", "sort": "exchange of its NiPr₂ with the face's O–H", "lengths_at_its_top_Å": {"O–H, parting": 1.53, "H–N, forming": 1.07, "Si–O, forming": 2.44}, "barrier_eV": {"r²SCAN+rVV10": 0.34, "rev-vdW-DF2": 0.28, "optB88-vdW": 0.29, "HSE06-D3(BJ)": 0.33, "ωB97M-V": 0.34, "spread": "0.06 eV (18%)"}, "top_eV": {"r²SCAN+rVV10": -0.43, "rev-vdW-DF2": -0.41, "optB88-vdW": -0.67, "HSE06-D3(BJ)": -0.48, "ωB97M-V": -0.46, "spread": "0.26 eV (60%)"}, "reaction_energy_with_the_by_product_in_the_gas_eV": {"r²SCAN+rVV10": -0.83, "rev-vdW-DF2": -0.78, "optB88-vdW": -0.85, "HSE06-D3(BJ)": -0.86, "ωB97M-V": -0.83, "spread": "0.08 eV (10%)"}, "desorption_barrier_of_the_by_product_eV": {"r²SCAN+rVV10": 0.4, "rev-vdW-DF2": 0.36, "optB88-vdW": 0.58, "HSE06-D3(BJ)": 0.46, "ωB97M-V": 0.47, "spread": "0.22 eV (55%)"}, "vibrations": "calculated", "log10_prefactor_per_second_at_250_C": 11.8}, "log10_rate_of_the_fastest_reaction_per_site_per_second": {"r²SCAN+rVV10": [0.9, 0.2, -0.3], "rev-vdW-DF2": [0.7, 0.0, -0.4], "optB88-vdW": [3.7, 2.5, 1.6], "HSE06-D3(BJ)": [1.5, 0.6, 0.1], "ωB97M-V": [1.3, 0.5, 0.0], "spread": [3.0, 2.5, 2.0]}, "other_reactions": [{"equation": "O–H* + SiH₃(NiPr₂) → O–SiH₂(NiPr₂)* + H₂", "r²SCAN+rVV10": {"top_eV": 0.84, "reaction_energy_with_the_by_product_in_the_gas_eV": -1.61}}]}}, "comparison": {"about": "These are calculated steps on ideal slabs, and no forecast of whether or where a film grows, even where the methods agree. A rule that we built on such steps called 22 of 50 published cases of selective deposition rightly (44%), where always saying “no selectivity” gets 25. What follows comes from the same states as the rates above. The precursor's uptake is how often an empty site gains it for at least a second. Where the bound molecule stays that long, every collision is assumed to count, less any that a calculated saddle before that state turns back. Otherwise it's the collisions times the chance of its likeliest reaction that leaves its central atom there. It has a range where a product can fall back or carry that atom off, or where the whole molecule, if it ignored its neighbours, would fill most sites but leaves within a second, as the further step that uses that state up takes a second or no time. Where r²SCAN+rVV10 has a by-product leave within that second, its calculated exit is the further step, and gives no range.", "log10_of_the_precursor's_uptake_on_Cu(111)_over_that_on_SiOCH": {"r²SCAN+rVV10": [3.5, 4.1, 4.6], "rev-vdW-DF2": [3.7, 4.3, 4.7], "optB88-vdW": [0.7, 1.8, 2.6], "spread": [3.0, 2.5, 2.1]}, "at_250_C": "By r²SCAN+rVV10, on Cu(111) the precursor is taken up by reacting (SiH₃(NiPr₂) → SiH₂(NiPr₂)* + H*), at about 10^4 s⁻¹. On Cu(111) DFT didn't search for a barrier on the way to that path's start, so the rate may be too high. On Cu(111) that holds only if the H that it loses doesn't return. On SiOCH the precursor is taken up by reacting (O–H* + SiH₃(NiPr₂) → O–SiH₃* + HNiPr₂), at about 10^0 s⁻¹. Its calculated uptake is at least tenfold faster on Cu(111) by all 3 methods. It's over 1 s⁻¹ on both by all 3 methods."}, "run_times": {"about": "Measured hours of all the calculations that this pair draws on, most of which other records share. A card is a GPU.", "programs": ["dft", "dft", "PET-MAD-S 1.6.0", "simple-dftd3 1.7"], "r²SCAN+rVV10": {"core_hours": 341.58}, "rev-vdW-DF2": {"core_hours": 22.32}, "optB88-vdW": {"core_hours": 22.49}, "HSE06-D3(BJ)": {"core_hours": 8.67}, "ωB97M-V": {"core_hours": 33.42, "card_hours": 0.01}, "searches, and other runs": {"core_hours": 95.33, "card_hours": 0.05}}}